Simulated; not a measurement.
{"material": "amorphous C₄₃Si₃₆H₂₁ at 2.476 g/cm³", "nominal_atomic_percent": {"C": 43.0, "H": 21.0, "Si": 36.0}, "how_its_cells_were_made": "Learned potentials (NEPs) cooled 6 melts of about 114 atoms (starting temperature 3400 to 4000 K) at 8.5 to 120 K/ps, at the stated density. Of several coolings of each, the amorphous one of lowest energy was annealed by the learned potential PET-MAD. The amorphous ones were 6 from the NEP fitted to PBEsol. VASP, in r²SCAN+rVV10 without spin, then relaxed each glass's atoms at 0 K. Springs hindered gas molecules from forming while it was hot. The density is an input. So fast a quench leaves far more dangling bonds than a real film has, and the composition may really crystallise or unmix.", "cell": "Number 1 of 6. One cell's values scatter about the glass's.", "atoms_in_the_cell": {"C": 50, "H": 24, "Si": 42}, "structure": {"method": "A learned potential's quench, last relaxed in r²SCAN+rVV10 by our DFT code.", "cubic_cell_side_angstrom": 10.656, "positions_angstrom": {"C": [[10.26, 6.3, 5.43], [0.19, 9.16, 5.78], [0.94, 7.06, 0.67], [1.33, 9.76, 8.41], [10.03, 9.46, 10.54], [7.93, 4.18, 8.83], [4.38, 0.06, 8.56], [1.71, 7.94, 3.53], [4.79, 9.35, 3.55], [6.05, 10.42, 6.22], [4.26, 1.57, 4.5], [3.56, 5.11, 8.52], [0.56, 4.46, 7.49], [8.0, 4.89, 7.66], [8.46, 9.51, 7.54], [6.32, 1.34, 2.43], [10.65, 7.4, 8.4], [4.42, 6.96, 4.58], [8.06, 6.39, 7.67], [5.91, 5.25, 6.15], [8.18, 5.2, 4.14], [3.17, 9.72, 5.98], [8.61, 6.89, 0.07], [9.54, 8.0, 3.03], [1.83, 1.45, 6.5], [3.12, 4.24, 5.65], [7.33, 7.94, 5.16], [0.72, 1.51, 10.27], [7.25, 4.12, 1.18], [5.33, 4.23, 3.43], [5.23, 2.08, 10.49], [7.17, 2.62, 5.19], [9.35, 1.8, 7.24], [5.19, 7.79, 7.4], [3.19, 7.81, 9.41], [7.5, 9.64, 1.21], [2.26, 9.75, 0.94], [7.53, 9.39, 8.63], [8.55, 0.04, 4.45], [6.03, 6.63, 9.98], [6.65, 7.01, 2.35], [9.57, 1.33, 2.1], [5.93, 9.55, 0.79], [8.17, 1.48, 10.24], [3.46, 0.14, 1.08], [2.25, 7.04, 6.64], [10.27, 2.85, 4.82], [0.89, 0.15, 3.73], [3.86, 7.2, 1.53], [0.35, 5.16, 2.83]], "H": [[6.74, 1.91, 7.97], [5.3, 2.51, 9.49], [1.13, 6.01, 0.42], [4.15, 4.2, 8.43], [10.0, 9.44, 0.99], [4.82, 1.0, 8.2], [5.61, 4.82, 7.11], [1.31, 2.57, 2.6], [3.65, 1.48, 3.58], [3.03, 1.14, 1.21], [10.1, 0.41, 1.82], [1.53, 2.03, 0.15], [3.6, 8.81, 9.27], [0.75, 1.92, 9.25], [9.73, 0.84, 7.63], [3.01, 5.02, 9.47], [6.27, 0.82, 6.45], [0.58, 4.22, 8.57], [4.41, 2.59, 0.35], [1.39, 4.84, 2.97], [10.64, 4.68, 1.92], [3.77, 6.1, 1.53], [4.61, 4.15, 2.6], [9.87, 3.57, 0.38]], "Si": [[10.01, 6.03, 7.27], [6.78, 2.37, 0.81], [10.34, 9.11, 7.56], [8.3, 10.23, 10.29], [1.01, 7.53, 5.33], [1.53, 10.45, 5.45], [0.97, 10.32, 10.18], [1.64, 9.6, 2.68], [8.76, 6.94, 4.47], [7.93, 0.43, 2.63], [5.09, 10.49, 2.15], [7.42, 4.33, 5.72], [8.04, 2.33, 8.56], [7.64, 9.68, 5.74], [5.7, 9.55, 7.82], [6.89, 5.07, 2.71], [4.57, 5.11, 4.89], [3.56, 7.81, 3.25], [5.96, 7.84, 3.89], [9.99, 4.69, 4.31], [10.21, 7.59, 10.2], [1.78, 7.9, 8.24], [0.22, 1.87, 3.34], [2.74, 0.02, 7.58], [8.72, 1.78, 5.37], [5.86, 2.46, 3.92], [6.62, 6.91, 6.55], [7.54, 5.19, 10.43], [2.33, 5.16, 7.04], [4.78, 0.24, 10.38], [8.16, 7.9, 1.69], [7.56, 7.38, 9.25], [3.09, 2.5, 5.59], [5.57, 7.59, 0.91], [0.43, 7.0, 2.48], [4.56, 6.7, 8.83], [0.27, 2.71, 6.62], [3.8, 7.88, 6.12], [2.56, 7.92, 0.46], [4.59, 10.45, 5.06], [9.99, 9.6, 4.17], [9.74, 2.09, 0.4]]}}, "density": {"method": "It's an input.", "g_per_cm3": 2.48}, "pressure": {"method": "The static pressure at that density, in r²SCAN+rVV10 by our DFT code.", "known_error": "It was within 1.5 GPa of VASP's in 19 films. It depends on the quench, and isn't a prediction of a deposited film's stress.", "gpa": -2.5}, "thermal_conductivity": {"method": "Calculated by the harmonic theory of Allen and Feldman, in r²SCAN+rVV10 without spin, by our plane-wave PAW DFT code. That relaxed the cell's atoms again at its volume, to 0.003 eV/Å, and found its force constants by perturbation theory, at 500 eV and the k-point (¼, ¼, ¼). They were interpolated to 4×4×4 wavevectors. The long-ranged forces of the Born charges are left out in this cell, where the filled and empty levels at that k-point, which may be a defect's, lie within 0.5 eV, and the levels there are smeared by 0.05 eV. A mode's diffusivity sums its couplings to the others by the heat flux, and we gave that sum's delta function a Gaussian's standard deviation of 1.9 meV, which is four spacings of the lower half of the modes. The modes have Bose–Einstein statistics, and the structure is frozen at every temperature. Anharmonicity, the long free paths of sound waves, any electrons' heat and a film's interfaces are left out.", "known_error": "It failed its check, and can read far too low. For 17 films of silicon nitride, silicon and carbon at room temperature, it gave a median 0.7 of the measured value, and 0.4 to 1.0 for eight in ten. It told them apart no better than one constant does. Hydrogenated silicon came out at a third of the measured value, and a bulk diamond-like carbon at under a tenth. Three carbon films read 0.8 to 1.5 at room temperature, and 0.4 to 0.9 at 100 K.", "cautions": ["Some of these results are doubtful; see the notes after them."], "at_300_k_w_per_m_k": 1.16, "along_x_y_and_z_at_300_k_w_per_m_k": [1.26, 1.01, 1.22], "by_temperature_w_per_m_k": {"100 K": 0.467, "150 K": 0.739, "200 K": 0.933, "250 K": 1.07, "300 K": 1.16, "400 K": 1.28, "500 K": 1.35, "600 K": 1.39}, "notes_on_the_results": {"cautions": ["In this cell, halving or doubling the Gaussian changes the value at 300 K by 10%.", "In this cell, halving or doubling the Gaussian changes the value at 100 K by 23%."]}}, "run_times": ["r²SCAN+rVV10 relaxation, perturbation theory and Allen–Feldman sums in our DFT code (116 atoms): 554 s on 16 vCPUs (AMD EPYC)."]}